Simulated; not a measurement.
{"material": "amorphous Si₀.₇Ta₀.₃O₂.₁₅ on GaN", "family": "amorphous insulators on GaN and silicon carbide", "design": {"channel": "GaN", "host": "Si", "guest": "Ta", "share": 0.3, "nitrogen": 0}, "what": "one cell of amorphous Si₀.₇Ta₀.₃O₂.₁₅", "formula": "Ta10O73Si24", "method": "Quenched from the melt with the learned potential PET-MAD, which also gave the vibrations, and relaxed with its cell in r²SCAN (our DFT code). The gap with vibrations is from one snapshot, so its difference from the gap at rest is noisy. A gap is at Γ. It passes over one filled level for every 20 anions, and up to as many empty ones that are spread over fewer than ten atoms. The optical permittivity is from r²SCAN in VASP.", "check_against_measurements": {"summary": "Barriers for holes were compared with 18 photoemission values from three groups, mostly of simple oxides on GaN. A change of insulator within one group's values was 0.63 eV off, against 1.03 eV for predicting no change, but among the metal oxides alone it was hardly better than predicting no change. Barriers for electrons failed the same check (1.6 eV off, no better than no change), and oxynitrides, the interface's own dipole and the other properties are unchecked.", "properties": {"barrier for holes": {"bar": "missed, with an error in a change of 0.63 eV, where 0.5 was allowed and predicting no change gives 1.03", "least_change_taken_as_resolved": "0.65 eV"}}, "failed": {"barrier for electrons": "an error in a change of 1.63 eV, against a bar of 0.50 and 1.60 for predicting no change"}}, "known_limit": "Against 12 measured cases on GaN and SiC, ten of this method's conduction edges were within about 0.8 eV, as often high as low. MgO's was about 3 eV too low, and that of an oxide of Al and Ti 1.5 eV too high. So a change in the barrier for electrons between insulators was no better than predicting none.", "caveats": ["By our own rule, a cell is partly crystallised if its cations' strongest Bragg peak is over half a perfect crystal's. Glassy ones have 0.15 to 0.4 of it, and some lie between.", "The hybrid's gaps of these glasses can miss those of real films by about 2 eV either way. Silica's is 9.9 eV against a measured 8.9 (Afanas'ev and Stesmans, 2000), and MgO's barriers on GaN are 2.3 eV for holes and 0.1 for electrons, against a measured 1.2 and 2.8 (Supardan and colleagues, 2019)."], "quench_ps": 13.8, "partly_crystallised": false, "density_g_cm3": 3.511, "optical_permittivity_zz": 2.445, "gap_ev": {"r2scan": 4.998, "hse06": 5.924, "dielectric_dependent_pbe0": 8.268, "dielectric_dependent_pbe0_with_vibrations": 8.105}, "cations": {"Si": {"anions_around": 4.0, "median_bond_angstrom": 1.619}, "Ta": {"anions_around": 5.2, "median_bond_angstrom": 1.931}}, "largest_force_left_ev_angstrom": 0.03, "structure_from_learned_potential": {"lattice_angstrom": [[11.993, 0.0, 0.0], [0.0, 11.993, 0.0], [0.0, 0.0, 11.993]], "sites_fractional": [["Ta", 0.544, 0.7157, 0.9864], ["Si", 0.9938, 0.7754, 0.3439], ["Ta", 0.8904, 0.1456, 0.4837], ["O", 0.8672, 0.5008, 0.5408], ["Si", 0.8776, 0.7554, 0.996], ["O", 0.7623, 0.4534, 0.1539], ["Si", 0.5032, 0.2886, 0.276], ["O", 0.3971, 0.8114, 0.9868], ["O", 0.3255, 0.7093, 0.2846], ["O", 0.9937, 0.3501, 0.6403], ["O", 0.1605, 0.3181, 0.3787], ["Ta", 0.2985, 0.6552, 0.9549], ["O", 0.2176, 0.1123, 0.1981], ["O", 0.2118, 0.3088, 0.9866], ["O", 0.7103, 0.1429, 0.5717], ["O", 0.7048, 0.8539, 0.3418], ["O", 0.0788, 0.8141, 0.4411], ["O", 0.9169, 0.8772, 0.3011], ["Si", 0.1891, 0.8706, 0.8116], ["Ta", 0.7821, 0.1575, 0.728], ["Si", 0.1149, 0.313, 0.6849], ["Si", 0.5855, 0.0844, 0.9048], ["O", 0.8305, 0.2083, 0.8689], ["O", 0.6354, 0.7805, 0.8962], ["O", 0.8016, 0.8578, 0.0403], ["O", 0.0704, 0.7449, 0.2376], ["O", 0.0442, 0.4944, 0.4033], ["Si", 0.1181, 0.2256, 0.9379], ["Si", 0.3817, 0.9403, 0.9491], ["O", 0.7868, 0.318, 0.6768], ["O", 0.493, 0.9889, 0.8941], ["O", 0.3911, 0.4724, 0.6583], ["O", 0.1484, 0.9189, 0.1131], ["O", 0.8405, 0.6348, 0.0413], ["O", 0.2514, 0.4832, 0.491], ["O", 0.9204, 0.6716, 0.3937], ["Si", 0.7988, 0.9408, 0.307], ["O", 0.8283, 0.9988, 0.766], ["Si", 0.3152, 0.1023, 0.2927], ["Ta", 0.9302, 0.8816, 0.773], ["O", 0.5562, 0.2746, 0.4018], ["O", 0.7655, 0.0039, 0.193], ["O", 0.1894, 0.8701, 0.6786], ["O", 0.6472, 0.3709, 0.9932], ["Ta", 0.5594, 0.1837, 0.5304], ["Si", 0.4342, 0.3608, 0.7213], ["O", 0.5263, 0.198, 0.9458], ["O", 0.2605, 0.1321, 0.4132], ["O", 0.8786, 0.7617, 0.8594], ["O", 0.2036, 0.7062, 0.0737], ["Si", 0.3049, 0.3828, 0.9258], ["O", 0.2546, 0.5087, 0.9173], ["O", 0.2807, 0.803, 0.4983], ["O", 0.8014, 0.2493, 0.089], ["O", 0.6767, 0.0408, 0.9939], ["O", 0.4195, 0.1822, 0.2609], ["O", 0.4367, 0.4042, 0.2584], ["O", 0.6386, 0.1165, 0.7832], ["O", 0.4425, 0.6356, 0.8895], ["O", 0.5072, 0.8026, 0.3954], ["Si", 0.2646, 0.5112, 0.6228], ["O", 0.8578, 0.297, 0.4722], ["O", 0.9994, 0.2554, 0.9942], ["Si", 0.8723, 0.3735, 0.588], ["Si", 0.1589, 0.2083, 0.4555], ["Si", 0.7423, 0.582, 0.1184], ["O", 0.7354, 0.6556, 0.2321], ["O", 0.2329, 0.5035, 0.2792], ["O", 0.1698, 0.2343, 0.588], ["O", 0.4676, 0.2632, 0.6339], ["O", 0.2407, 0.6421, 0.6396], ["O", 0.3392, 0.0143, 0.0531], ["Si", 0.5348, 0.3326, 0.9333], ["Ta", 0.3597, 0.8298, 0.3716], ["Si", 0.2094, 0.0367, 0.0861], ["O", 0.3469, 0.9701, 0.3], ["O", 0.3847, 0.5927, 0.0938], ["O", 0.5204, 0.6087, 0.2969], ["O", 0.0418, 0.6316, 0.5717], ["O", 0.9831, 0.8285, 0.6431], ["O", 0.1797, 0.4311, 0.6925], ["O", 0.5404, 0.3763, 0.8046], ["O", 0.0034, 0.7794, 0.0325], ["O", 0.4228, 0.3819, 0.9925], ["O", 0.8895, 0.062, 0.0213], ["Si", 0.7815, 0.989, 0.0605], ["Si", 0.7039, 0.3395, 0.1112], ["Si", 0.965, 0.5746, 0.4784], ["Ta", 0.1423, 0.7587, 0.5775], ["O", 0.211, 0.7448, 0.8561], ["O", 0.8147, 0.041, 0.3973], ["O", 0.3339, 0.3237, 0.8062], ["O", 0.6111, 0.2863, 0.1936], ["O", 0.9179, 0.1251, 0.6321], ["O", 0.1087, 0.2441, 0.8024], ["Si", 0.1711, 0.4522, 0.3869], ["Si", 0.1078, 0.7889, 0.1159], ["O", 0.1487, 0.102, 0.9838], ["O", 0.0645, 0.9189, 0.8441], ["Si", 0.88, 0.195, 0.9946], ["O", 0.6272, 0.5947, 0.0503], ["Ta", 0.6095, 0.742, 0.2765], ["Ta", 0.3809, 0.5556, 0.2403], ["O", 0.4922, 0.0611, 0.4953], ["O", 0.2849, 0.9509, 0.856], ["O", 0.0383, 0.1448, 0.4339], ["O", 0.5614, 0.7936, 0.1424]]}, "structure_after_r2scan": {"lattice_angstrom": [[12.169, 0.128, 0.08], [0.128, 11.776, 0.559], [0.08, 0.559, 12.078]], "sites_fractional": [["Ta", 0.5503, 0.7274, 0.9939], ["Si", 0.9974, 0.7941, 0.3403], ["Ta", 0.8804, 0.1418, 0.4744], ["O", 0.8661, 0.5039, 0.5209], ["Si", 0.8926, 0.7513, 0.0233], ["O", 0.7567, 0.4387, 0.1631], ["Si", 0.5057, 0.2751, 0.2909], ["O", 0.3994, 0.8222, 0.9885], ["O", 0.3328, 0.7101, 0.2771], ["O", 0.9948, 0.3441, 0.6156], ["O", 0.1648, 0.3242, 0.3907], ["Ta", 0.3116, 0.6588, 0.9594], ["O", 0.2246, 0.1164, 0.1876], ["O", 0.1893, 0.317, 0.9724], ["O", 0.7226, 0.1346, 0.5656], ["O", 0.711, 0.8448, 0.3433], ["O", 0.0582, 0.8376, 0.4464], ["O", 0.9176, 0.8905, 0.2781], ["Si", 0.1977, 0.878, 0.7978], ["Ta", 0.7909, 0.1519, 0.7208], ["Si", 0.1094, 0.2993, 0.6713], ["Si", 0.5892, 0.087, 0.8891], ["O", 0.8211, 0.2067, 0.8591], ["O", 0.6332, 0.807, 0.9017], ["O", 0.8052, 0.8491, 0.0546], ["O", 0.0924, 0.7562, 0.2552], ["O", 0.0471, 0.5056, 0.3913], ["Si", 0.1028, 0.2291, 0.9306], ["Si", 0.3798, 0.9528, 0.9348], ["O", 0.7896, 0.3148, 0.6595], ["O", 0.489, 0.0044, 0.8769], ["O", 0.3823, 0.4812, 0.6517], ["O", 0.1706, 0.9163, 0.1147], ["O", 0.8615, 0.627, 0.0794], ["O", 0.2471, 0.504, 0.4833], ["O", 0.9206, 0.6867, 0.382], ["Si", 0.7951, 0.9426, 0.2991], ["O", 0.8353, 0.993, 0.7766], ["Si", 0.3098, 0.1011, 0.291], ["Ta", 0.9395, 0.8738, 0.7866], ["O", 0.5497, 0.2513, 0.4184], ["O", 0.7462, 0.0041, 0.1843], ["O", 0.1894, 0.8737, 0.6665], ["O", 0.622, 0.3853, 0.011], ["Ta", 0.5631, 0.1755, 0.5632], ["Si", 0.4324, 0.3716, 0.7265], ["O", 0.5461, 0.2024, 0.9365], ["O", 0.2464, 0.1208, 0.4067], ["O", 0.8949, 0.7534, 0.8875], ["O", 0.2109, 0.6995, 0.077], ["Si", 0.2982, 0.3796, 0.9258], ["O", 0.2686, 0.5155, 0.9188], ["O", 0.2632, 0.7875, 0.4858], ["O", 0.7846, 0.2463, 0.0736], ["O", 0.6776, 0.0272, 0.9751], ["O", 0.4169, 0.1785, 0.2702], ["O", 0.4456, 0.3981, 0.2687], ["O", 0.6384, 0.1201, 0.7618], ["O", 0.4564, 0.6489, 0.898], ["O", 0.5045, 0.7927, 0.4005], ["Si", 0.2551, 0.5123, 0.6167], ["O", 0.8558, 0.2993, 0.4557], ["O", 0.9832, 0.2593, 0.9814], ["Si", 0.8738, 0.3708, 0.5664], ["Si", 0.151, 0.1999, 0.4554], ["Si", 0.749, 0.5757, 0.1368], ["O", 0.7294, 0.6363, 0.2506], ["O", 0.2408, 0.5045, 0.274], ["O", 0.1632, 0.2106, 0.5883], ["O", 0.4786, 0.2766, 0.6494], ["O", 0.2206, 0.6376, 0.6494], ["O", 0.3393, 0.0313, 0.0309], ["Si", 0.5265, 0.3377, 0.9399], ["Ta", 0.3586, 0.8194, 0.3696], ["Si", 0.2157, 0.0423, 0.0812], ["O", 0.3478, 0.9676, 0.299], ["O", 0.4041, 0.595, 0.0972], ["O", 0.5201, 0.6012, 0.3112], ["O", 0.0377, 0.631, 0.5584], ["O", 0.9849, 0.8135, 0.6617], ["O", 0.1774, 0.4142, 0.6765], ["O", 0.527, 0.4004, 0.8136], ["O", 0.0128, 0.7866, 0.0559], ["O", 0.4077, 0.3574, 0.0009], ["O", 0.8828, 0.0593, 0.0202], ["Si", 0.7759, 0.983, 0.0571], ["Si", 0.6932, 0.3341, 0.1166], ["Si", 0.966, 0.5809, 0.4649], ["Ta", 0.1292, 0.7618, 0.5775], ["O", 0.2272, 0.7513, 0.8542], ["O", 0.8141, 0.0401, 0.3841], ["O", 0.332, 0.3261, 0.8099], ["O", 0.6132, 0.2691, 0.2094], ["O", 0.9192, 0.1181, 0.6229], ["O", 0.0955, 0.2358, 0.7957], ["Si", 0.1731, 0.4609, 0.3846], ["Si", 0.1248, 0.7878, 0.1256], ["O", 0.1375, 0.104, 0.9859], ["O", 0.0735, 0.9191, 0.8384], ["Si", 0.8677, 0.1954, 0.9853], ["O", 0.6487, 0.6091, 0.0537], ["Ta", 0.6118, 0.7357, 0.2881], ["Ta", 0.39, 0.5529, 0.2454], ["O", 0.4904, 0.0533, 0.5563], ["O", 0.2869, 0.9619, 0.839], ["O", 0.0306, 0.1475, 0.4298], ["O", 0.566, 0.7924, 0.1512]]}, "run_times": ["r²SCAN and HSE06 on the channel's crystal in our DFT code (4 atoms): 11 s on 16 vCPUs (Intel Xeon).", "melt, quench and vibrations of the glass with PET-MAD, 6 runs (107 atoms): 2,480 to 3,565 s each on 4 vCPUs (AMD EPYC).", "r²SCAN relaxation of the glass in our DFT code, 6 runs (107 atoms): 156 to 542 s each on 16 vCPUs (Intel Xeon).", "levels of the glass in our DFT code, once with HSE06 and twice with dielectric-dependent PBE0, 6 runs (107 atoms): 221 to 719 s each on 16 vCPUs (AMD EPYC, Intel Xeon).", "melt and quench of the insulator on the channel with PET-MAD, 10 runs (303 atoms): 1,310 to 4,990 s each on 16 vCPUs (AMD EPYC).", "r²SCAN relaxation of the stack in our DFT code, 10 runs (393 atoms): 398 to 1,501 s each on 16 vCPUs (AMD EPYC, Intel Xeon)."]}